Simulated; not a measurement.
{"defect": "Mg in place of Si", "place": "2.8 Å from the electrode's outer plane at interface 1", "stack": "amorphous SiO₂ between Ru(0001) electrodes with 1.1 more O per nm²", "series": ["Mg in place of the oxide's cation, in a stack of amorphous SiO₂ between Ru(0001) electrodes with 1.1 more O per nm², by its depth", "Impurities in place of the oxide's cation at interface 1, in a stack of amorphous SiO₂ between Ru(0001) electrodes with 1.1 more O per nm², by the element", "Mg in place of the oxide's cation at the interface, for amorphous SiO₂ between electrodes, by the electrode"], "model": "The clean cell has 185 atoms and an area of 95 Å², with sides of 9.8 and 9.8 Å. It repeats the electrode and the oxide with no vacuum, so it's a shorted capacitor with two interfaces, whose outer planes of metal are 21.1 Å apart. The electrode is 5 atomic planes of hcp Ru(0001). It has r²SCAN's lattice. The oxide has 1 O atom beyond its formula for each interface. The learned potential PET-MAD melted the oxide and cooled it over 19 ps to its bulk's density, with springs that kept the electrode whole, the silica fully bonded and the layers from mixing. r²SCAN took the lowest of 2 such stacks, tried 14 local disturbances on it (none of the last round lowered it by over 0.06 eV), and relaxed its atoms and period. A later switch of two bonds lowered it by 0.7 eV, and is included. It is one model, and a real interface has many structures. A barrier comes from a straight line through the oxide's inner potentials, extended towards the metal, though in a glass they can bend. ", "method": "Plane-wave PAW DFT, with waves that fade out about a cutoff of 510 eV and end at 561, a shifted 2×2×1 k-mesh and 0.2 eV of Gaussian smearing, extrapolated to none. The meta-GGA r²SCAN relaxed all the atoms. The screened hybrid HSE06, the meta-GGA LAK and the GGA PBEsol are single points on its structures. Each functional's last run had a search for lower electronic states, and a free spin unless a note says otherwise. A hybrid gives the oxide the widest gap of these, and is the least suited to the metal. The learned potential PET-MAD relaxed 46 starts at this site. r²SCAN relaxed 4 of the resulting forms. Before r²SCAN's lowest form was chosen, another learned potential relaxed 64 distortions of the best so far, and r²SCAN relaxed 2 of the new forms that it gave. The lattice is the clean stack's. Every formation energy includes r²SCAN's step to a 4×4×1 mesh, which is −0.25 eV. The oxide's band edges are its bulk's in the same functional, lined up by the potential at its inner atoms. A glass's lie in the tails of its bands. The cell is neutral, so any charge on the defect comes from the electrodes, whose Fermi level sets it. Every value is for this cell's 10.5 × 10¹³ defects per cm², with no correction to a lone defect. Inside the oxide that density favours smaller charges, lowers a positive defect's levels and raises a negative one's. No value has vibrations or temperature.", "known_errors": "Against 10 measured barriers for electrons, in stacks with stoichiometric interfaces, HSE06 was 1.34 eV off on average (42% of their size), mostly too low. That failed our check, as it did no better between like cases than predicting no change. Against 8 measured barriers for electrons, in stacks with oxidised interfaces, HSE06 was 0.80 eV off on average (25% of their size), mostly too low. That failed our check, as it did no better between like cases than predicting no change. A defect's shift of the barrier had the measured sign in 9 of 9 cases in HSE06, as a median over sites, though 7 of those medians were under 0.1 eV. No formation energy or size of a shift was checked. Where this model's barriers differ from a real gate's, a defect inside the oxide can take another charge there, and its energy differs by about its charge times that. In r²SCAN, doubling the cell's area (at one k-point) lowered the formation energies of charged defects inside the oxide by 0.07 to 0.21 eV in HfO₂ (four cases, averaging 3.5% of their mean size) and by 0.4 to 0.5 eV in SiO₂ (three, 23%). It moved two in amorphous Al₂O₃ by −0.1 and +0.7 eV, the second of which had rebuilt the small cell's glass, and two at an interface by up to 0.06 eV. A harder search, from other random starts, agreed within 0.02 eV in 22 of 23 sampled cases, and lowered one O vacancy in a glass by 1.4 eV (23%). Both used only PET-MAD. Further starts from another learned potential lowered 5 of 50 cases by over 0.1 eV, by a median of 0.4 eV (19%) and up to 4.8, and the method says whether this case had those. No search annealed, so a lower form can still be missed, above all in a glass.", "notes": ["The barrier's shift is this form's, and not the defect's in general. In r²SCAN another form is 0.01 eV higher, and at this cell's density shifts it by +1.18 eV instead of +1.32.", "With a free spin HSE06 makes a false magnet of this electrode (0.32 μB on its average atom), so its values here have no spin."], "conventions": "A formation energy exchanges atoms with hcp Mg and Si. A solid element has its r²SCAN structure and no spin, and a hybrid's energy for a metal is a doubtful zero. Edges and peaks count from the Fermi level, and the near atoms' places from the defect, with z rising through the oxide from interface 1 to 2. The barrier runs from the Fermi level to the oxide's conduction edge. The bands' shift fades towards a far electrode because the two are shorted. The barrier's shift follows that of the bands back to the nearer interface, and a positive one raises the electrode's effective work function. A peak is one in the density of Kohn–Sham states on the oxide's atoms near the defect, between −5 and +2.8 eV, and isn't a charge transition level. An orbital of both spins that lay wholly on those atoms would count as two states.", "the_site_in_the_clean_stack_in_r²SCAN": [{"atom": "Si127", "bonds_angstrom": ["O 1.61", "O 1.62", "O 1.64", "O 1.65"], "bader_charge": 3.34}], "formation_energy_eV": {"HSE06": 0.89, "LAK": 0.61, "r²SCAN": 0.74, "PBEsol": 0.7}, "electron_barrier_of_the_clean_interface_eV": {"HSE06": 3.34, "LAK": 2.76, "r²SCAN": 3.07, "PBEsol": 2.79}, "shift_of_that_barrier_eV": {"HSE06": 1.35, "LAK": 1.29, "r²SCAN": 1.32, "PBEsol": 1.3}, "agreement_of_the_functionals": {"formation_energy": "the same sign in all, with a spread of 0.28 eV, or 38% of its mean size", "shift_of_the_barrier": "the same sign in all, with a spread of 0.06 eV, or 5% of its mean size"}, "relaxed_structure": {"r²SCAN": {"bonds_angstrom": {"Mg186": {"O184": 1.86, "O139": 1.88, "O181": 2.06, "O165": 2.13}}, "new_bonds_between_host_atoms_angstrom": {"Ru69–O165": 2.09, "Ru70–O181": 2.04, "Ru73–O165": 2.02, "Ru74–O181": 2.04}, "broken_bonds_angstrom": {"Ru74–O165": 3.42}, "largest_move_of_a_host_atom_angstrom": {"within 5 Å": 1.55, "beyond": 0.44}, "near_atoms_angstrom": {"Mg186": [0.0, 0.0, 0.0], "O184": [-1.65, -0.5, 0.69], "O139": [1.82, -0.22, 0.45], "O181": [-0.41, -1.16, -1.66], "O165": [0.22, 1.53, -1.47], "Ru70": [0.74, 0.04, -2.84], "Si122": [2.27, -0.61, 1.9], "O86": [0.9, -0.9, 2.77], "Si104": [-2.71, 0.01, 1.73], "Ru74": [-2.05, -0.67, -2.76], "Ru73": [-1.27, 1.98, -2.76], "O113": [-3.02, 1.59, 1.36], "Ru71": [-0.03, -2.74, -2.78], "O94": [-2.16, -0.04, 3.26], "Ru69": [1.46, 2.6, -2.77], "O167": [2.99, 0.59, 2.75], "O88": [3.29, -1.9, 1.95]}}}, "other_minima_without_the_electronic_search": {"r²SCAN": [{"eV_higher": 0.45, "bonded_to": "four O"}, {"eV_higher": 0.52, "bonded_to": "three O"}, {"eV_higher": 0.72, "bonded_to": "three O"}]}, "electrons": {"HSE06": {"oxide_edges_nearest_the_defect_in_the_clean_stack_eV": {"valence": -4.13, "conduction": 3.34}, "those_edges_as_the_layer_of_defects_shifts_them_eV": {"valence": -3.13, "conduction": 4.35}, "peaks_that_it_adds_in_that_gap": [{"eV": -2.79, "state": "filled", "states_on_the_near_atoms": 5.9, "mostly_on": ["O184", "O139"]}, {"eV": 2.07, "state": "empty", "states_on_the_near_atoms": 0.4, "mostly_on": ["O165", "O181"]}], "bader_electrons_gained_by_the_electrode": -0.91, "bader_charges": {"Mg186": 1.76, "O184": -1.65, "O139": -1.66, "O181": -1.06, "O165": -1.07}, "their_changes_from_the_clean_stack": {"O184": 0.02, "O139": 0.02, "O181": 0.35, "O165": 0.32}, "shift_of_the_oxide's_bands_eV_by_distance_from_that_interface": {"6 Å": 1.02, "9 Å": 0.85, "11 Å": 0.64, "14 Å": 0.38, "17 Å": 0.21}}, "LAK": {"oxide_edges_nearest_the_defect_in_the_clean_stack_eV": {"valence": -3.46, "conduction": 2.76}, "those_edges_as_the_layer_of_defects_shifts_them_eV": {"valence": -2.51, "conduction": 3.71}, "peaks_that_it_adds_in_that_gap": [{"eV": -2.23, "state": "filled", "states_on_the_near_atoms": 6.0, "mostly_on": ["O184", "O139"]}, {"eV": 1.74, "state": "empty", "states_on_the_near_atoms": 0.4, "mostly_on": ["O181", "O165"]}], "bader_electrons_gained_by_the_electrode": -0.94, "bader_charges": {"Mg186": 1.76, "O184": -1.67, "O139": -1.67, "O181": -1.09, "O165": -1.1}, "their_changes_from_the_clean_stack": {"O184": 0.03, "O139": 0.03, "O181": 0.34, "O165": 0.31}, "spin_on_the_near_atoms_muB": 0.01, "shift_of_the_oxide's_bands_eV_by_distance_from_that_interface": {"6 Å": 0.98, "9 Å": 0.81, "11 Å": 0.61, "14 Å": 0.36, "17 Å": 0.19}}, "r²SCAN": {"oxide_edges_nearest_the_defect_in_the_clean_stack_eV": {"valence": -3.3, "conduction": 3.06}, "those_edges_as_the_layer_of_defects_shifts_them_eV": {"valence": -2.32, "conduction": 4.04}, "peaks_that_it_adds_in_that_gap": [{"eV": -2.05, "state": "filled", "states_on_the_near_atoms": 6.0, "mostly_on": ["O184", "O139"]}, {"eV": 1.71, "state": "empty", "states_on_the_near_atoms": 0.4, "mostly_on": ["O165", "O181"]}], "bader_electrons_gained_by_the_electrode": -0.89, "bader_charges": {"Mg186": 1.76, "O184": -1.66, "O139": -1.66, "O181": -1.04, "O165": -1.06}, "their_changes_from_the_clean_stack": {"O184": 0.03, "O139": 0.03, "O181": 0.35, "O165": 0.32}, "spin_on_the_near_atoms_muB": 0.0, "shift_of_the_oxide's_bands_eV_by_distance_from_that_interface": {"6 Å": 1.0, "9 Å": 0.83, "11 Å": 0.62, "14 Å": 0.37, "17 Å": 0.2}}, "PBEsol": {"oxide_edges_nearest_the_defect_in_the_clean_stack_eV": {"valence": -2.85, "conduction": 2.78}, "those_edges_as_the_layer_of_defects_shifts_them_eV": {"valence": -1.89, "conduction": 3.74}, "peaks_that_it_adds_in_that_gap": [{"eV": -1.72, "state": "filled", "states_on_the_near_atoms": 5.9, "mostly_on": ["O184", "O139"]}, {"eV": 1.68, "state": "empty", "states_on_the_near_atoms": 0.5, "mostly_on": ["O181", "O165"]}], "bader_electrons_gained_by_the_electrode": -0.85, "bader_charges": {"Mg186": 1.74, "O184": -1.61, "O139": -1.61, "O181": -0.99, "O165": -1.0}, "their_changes_from_the_clean_stack": {"O184": 0.03, "O139": 0.03, "O181": 0.34, "O165": 0.32}, "spin_on_the_near_atoms_muB": 0.0, "shift_of_the_oxide's_bands_eV_by_distance_from_that_interface": {"6 Å": 0.99, "9 Å": 0.82, "11 Å": 0.62, "14 Å": 0.36, "17 Å": 0.19}}}, "run_times": ["search of the defect's forms with the learned potential PET-MAD (185 atoms): 279 s on 16 vCPUs (Intel Xeon).", "relaxation with r²SCAN, 8 runs (185 atoms): 163 to 620 s each on 16 vCPUs (AMD EPYC, AMD EPYC 9755, Intel Xeon, Intel Xeon 6975P-C).", "single point with r²SCAN, 4 runs (185 atoms): 195 to 827 s each on 16 vCPUs (AMD EPYC, Intel Xeon 6975P-C).", "relaxations with a learned potential, and not DFT (185 atoms): 9 s on one shared H100.", "single point with HSE06 (185 atoms): 1,002 s on one H200.", "single point with HSE06, 2 runs (185 atoms): 46 to 47 s each on one H100.", "single point with LAK, 2 runs (185 atoms): 747 to 2,104 s each on 16 vCPUs (AMD EPYC, Intel Xeon).", "single point with PBEsol, 2 runs (185 atoms): 274 to 484 s each on 16 vCPUs (AMD EPYC)."]}